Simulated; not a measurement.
{"step": "SiBrN(CH3)2* → SiN(CH3)2* + Br*", "face": "C54-TiSi₂(111)", "about": "Part of a network of reactions for the thermal atomic layer deposition of TiSi2 on itself. The slab was cut from the crystal at rev-vdW-DF2's lattice (a = 4.805, b = 8.267, c = 8.541 Å), and is 6.9 Å thick, with its lowest 42% of atoms held and Si outermost. In rev-vdW-DF2 it had the lowest surface energy of 26 endings of 9 low-index faces that aren't polar, each in its smallest cell, at chemical potentials midway between those of the film's equilibria with its two neighbouring solids. In rev-vdW-DF2's tests of this slab with Cl, CO and an adatom, a finer k-mesh than the energies' moved an energy of adsorption by up to 0.01 eV (1.1%), a wider cell (where the site was the same) by 0.006 eV (0.5%), and more held layers by 0.04 eV (3.5%), where the percentages are of those energies' mean size. The film is taken to be this form of the crystal, though it may grow in another, or be amorphous.", "method": "Plane-wave PAW DFT in our DFT code. rev-vdW-DF2 made the structures and vibrations, from starts that learned potentials proposed, and r²SCAN+rVV10, optB88-vdW and RPBE are single points on those structures. optB88-vdW is close kin to rev-vdW-DF2, so their agreement shows little, and RPBE has no dispersion, so it binds large fragments too weakly. A star marks what is adsorbed. Each fragment is alone in its cell on a clean face, where a film that grows is crowded and rough. Energies are electronic, with no zero-point energy unless they say so. The slab is Ti24Si48, with its lowest 30 atoms held, in a cell of 1.36 nm² by 25 Å, with a dipole correction. Its k-mesh is 2×2 shifted for structures and 3×3 for energies, which are extrapolated from a Gaussian smearing of 0.2 eV. Each energy had a search for lower electronic states. rev-vdW-DF2's also tested for a magnet, and the other methods have spin only where it found one. Wavenumbers are with the slab held still, so by the reduced mass the stretch of a bond to one of its atoms is too low, by up to about half where that atom is much the lighter. Reactants and products are each at their lowest found, and apart, from runs that aren't among those timed here. Atoms count as bonded within 1.22 times the sum of their covalent radii plus 0.1 Å, and hollows of different stacking aren't told apart.", "search": "The learned potential PET-MAD began 18 scans and 40 guesses with the bonds half made, and refined the lowest, which it also tried at 24 other places. Another learned potential climbed from 32 copies of the lowest tops. DFT tried 5 of the lowest paths, and a lower one may exist. Moves between sites and conformers are taken to be faster than the step. One calculator jumped between all these structures, which is the likely cause of any warning on its trajectory's energy.", "known_errors": ["Against 15 barriers of small molecules on Ru, Rh, Ir and NiAl, derived from measurements (three are those of functionals that match molecular beams, one of them RPBE), the mean absolute error was 0.41 eV (46% of the mean size) in rev-vdW-DF2, 0.50 (55%) in r²SCAN+rVV10, 0.35 (39%) in optB88-vdW and 0.16 (18%) in RPBE. On average rev-vdW-DF2 put the 7 from the gas 0.56 eV (77%) too low, the 5 splittings on the surface 0.29 eV (31%) too low and the 3 recombinations 0.28 eV (22%) too high. In rev-vdW-DF2, 29 differences between them of over 0.2 eV (0.87 on average) were 58% off, and 86% had the right sign. So rev-vdW-DF2 missed our pass mark (0.2 eV and 25%, with differences under 50% off and 85% right in sign). RPBE met it. Trends between faces are barely tested. No measured case had a halogen, a precursor or a large ligand, or was on Mo or a silicide.", "A random 162 steps were searched again on PET-MAD alone, about three times as hard and from another seed. In rev-vdW-DF2 its top was over 0.1 eV lower (about 14% of a typical barrier) in 24, and that much higher in 11. Only 10 of the lower ones were converged saddles that lead to the products, and those were at most 0.5 eV lower.", "As a test of the program alone, VASP made r²SCAN+rVV10 single points on the same structures for 1099 steps of smaller fragments without spin. Its barriers differed from our DFT code's by a mean 0.004 eV (0.6% of their mean size), and by at most 0.03."], "outcome": "The top is a saddle that was converged on DFT's forces, with a negative curvature along its mode. DFT relaxations from its two sides gave the structures before and after it. Those could stop at 0.05 eV/Å, so either may be a shelf and no true minimum.", "top_above_the_reactants_eV": {"rev-vdW-DF2": 0.5, "r²SCAN+rVV10": 0.56, "optB88-vdW": 0.46, "RPBE": 0.3, "range": "0.26 eV, 57% of their mean size (0.10 eV without RPBE)"}, "reaction_energy_eV": {"rev-vdW-DF2": 0.22, "r²SCAN+rVV10": 0.29, "optB88-vdW": 0.3, "RPBE": 0.2, "range": "0.10 eV, 40% of their mean size (0.08 eV without RPBE)", "signs": "agree"}, "rates": {"about": "By transition-state theory, at kT/h over the highest in free energy of the top and the two sides, with no tunnelling, diffusion or count of equivalent paths. Where two fragments meet, a constant is per site, and is to be multiplied by both coverages. The adsorbate's atoms vibrate harmonically on a rigid slab, with imaginary modes and those under 50 cm⁻¹ raised to that, which understates the entropy of what is loosely bound.", "°C": [200, 300, 400], "forward": {"rev-vdW-DF2_zero_point_change_to_the_top_eV": -0.03, "rev-vdW-DF2_prefactor_over_the_top_at_300_°C_per_s": "3.1e+13", "log10_rate_constant_per_s": {"rev-vdW-DF2": [8.5, 9.4, 10.0], "r²SCAN+rVV10": [7.8, 8.9, 9.6], "optB88-vdW": [8.8, 9.7, 10.3], "RPBE": [10.6, 11.1, 11.5], "range": [2.8, 2.2, 1.9], "range_without_RPBE": [1.0, 0.8, 0.7]}}, "backward": {"rev-vdW-DF2_zero_point_change_to_the_top_eV": 0.0, "rev-vdW-DF2_prefactor_over_the_top_at_300_°C_per_s": "2.7e+12", "log10_rate_constant_per_s": {"rev-vdW-DF2": [9.5, 10.0, 10.4], "r²SCAN+rVV10": [9.5, 10.1, 10.4], "optB88-vdW": [10.7, 11.0, 11.2], "RPBE": [11.4, 11.6, 11.7], "range": [1.9, 1.6, 1.3], "range_without_RPBE": [1.2, 1.0, 0.8]}}}, "in_rev-vdW-DF2": {"apart": {"SiBrN(CH3)2*": "N to 1 Si; Si to 2 Si and 1 Ti", "Br*": "Br to 1 Si and 1 Ti", "SiN(CH3)2*": "Si to 3 Si and 2 Ti"}, "along_the_path": {"before": {"eV_against_the_top_on_the_structures_mesh": -0.5, "parting_Si10–Br11_Å": 2.27, "bonded": "N to 1 Si; Si to 2 Si and 1 Ti"}, "top": {"eV_against_the_top_on_the_structures_mesh": 0.0, "parting_Si10–Br11_Å": 2.99, "bonded": "Si to 2 Si and 1 Ti; Br to 1 Si"}, "after": {"eV_against_the_top_on_the_structures_mesh": -0.09, "parting_Si10–Br11_Å": 3.9, "bonded": "Si to 2 Si and 1 Ti; Br to 1 Si"}}, "at_the_top": {"bonds_to_the_slab_Å": {"Si10–Ti(s)": [2.4], "Si10–Si(s)": [2.41, 2.79], "Br11–Si(s)": [2.44]}, "own_bonds_Å": {"C1–N5": 1.46, "N5–C6": 1.46, "N5–Si10": 1.7}, "bader_charge_e": -0.47, "bader_charges_e": {"C1": 0.34, "N5": -1.46, "C6": 0.34, "Si10": 0.82, "Br11": -0.6}, "work_function_eV": {"clean": 4.68, "with_it": 4.27}, "d_band_centre_of_the_bonded_atoms_when_clean_eV": 1.13, "largest_move_of_a_slab_atom_Å": 0.27, "wavenumbers_cm-1": "36i 35 42 60 74 89 145 152 176 191 205 302 303 385 694 978 1045 1071 1121 1147 1270 1394 1417 1419 1429 1439 1462 2897 2900 2949 2956 3001 3014", "structure_Å": "C1 0.00 0.00 3.53; H2 -0.70 0.63 2.96; H3 -0.54 -0.42 4.40; H4 0.82 0.64 3.90; N5 0.54 -1.06 2.69; C6 1.44 -1.97 3.39; H7 0.92 -2.46 4.24; H8 1.80 -2.76 2.71; H9 2.31 -1.42 3.77; Si10 -0.18 -1.44 1.19; Br11 -1.96 -3.49 2.45; Ti(s) -1.11 -1.08 -0.99; Si(s) 0.90 -2.68 -0.57; Si(s) 0.15 1.07 0.02; Si(s) -2.56 -2.89 0.17"}}, "run_times": ["a search for a fragment's poses with the learned potential PET-MAD (83 atoms): 473 s on 16 vCPUs (AMD EPYC).", "a search for a step's saddles with the learned potential PET-MAD (83 atoms): 833 s on 16 vCPUs (AMD EPYC).", "rev-vdW-DF2 search for a saddle and its ends in our DFT code, with the learned potential PET-MAD choosing the steps, 2 runs (83 atoms): 437 to 1,246 s each on 16 vCPUs (AMD EPYC).", "rev-vdW-DF2 relaxation of a slab in our DFT code (72 atoms): 25 s on 16 vCPUs (AMD EPYC).", "rev-vdW-DF2 single point on a slab in our DFT code, with a search for lower electronic states, 3 runs (72 to 83 atoms): 14 to 272 s each on 16 vCPUs (AMD EPYC).", "r²SCAN+rVV10 single point on a slab in our DFT code, with a search for lower electronic states, 2 runs (72 to 83 atoms): 85 to 132 s each on 16 vCPUs (AMD EPYC).", "optB88-vdW single point on a slab in our DFT code, with a search for lower electronic states, 2 runs (72 to 83 atoms): 27 to 34 s each on 16 vCPUs (AMD EPYC).", "RPBE single point on a slab in our DFT code, with a search for lower electronic states, 2 runs (72 to 83 atoms): 19 to 30 s each on 16 vCPUs (AMD EPYC).", "searches for saddles and their ends with a learned potential, and not DFT (83 atoms): 25 s on one shared H100.", "rev-vdW-DF2 force constants of an adsorbate by finite differences in our DFT code, 2 runs (83 atoms): 422 to 860 s each on 16 vCPUs (AMD EPYC, Intel Xeon)."]}